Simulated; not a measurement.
{"formula": "TcO3F", "space_group": "P2_1/c", "property": "large polarons", "method": {"name": "r²SCAN+rVV10, by Fröhlich's model and Feynman's solution of it, from the band masses, the Born charges and the vibrations at Γ, with the response to a field in r²SCAN", "program": "dft", "known_error": "In our tests on six simple semiconductors and halides, the electrons' coupling lay within 20% of the value that follows from measurements in five (listed by Devreese, arXiv:cond-mat/0004497) and was half of it in CuCl (whose measured phonon we took from memory), and holes, edges of d or f bands and compounds of Pb, Bi or Po weren't tested."}, "notes": ["Masses are in electron masses, at the polar phonons' energy from each band edge, and α is the Fröhlich coupling. The model leaves out short-range forces, which can trap a carrier whatever its α.", "Here k is in the reciprocal vectors of the cell that is given.", "The remaining notes are on the crystal's structure and ground state.", "The gap in r²SCAN+rVV10 is typically 20 to 30% too narrow, by our tests."], "structure": {"cell": {"a": 5.683, "b": 4.994, "c": 9.182, "beta": 93.9}, "sites": [["Tc", "4e", 0.1785, 0.0761, 0.3603], ["O", "4e", 0.0408, 0.215, 0.2049], ["O", "4e", 0.2923, 0.1607, 0.9512], ["O", "4e", 0.4092, 0.5928, 0.8053], ["F", "4e", 0.1579, 0.6388, 0.0455]], "relaxed_in": "r²SCAN+rVV10", "starting_structure": "a measured one from the Crystallography Open Database"}, "values": {"electron_frohlich_coupling": 5.05, "electron_polaron_binding_meV": 238, "electron_polaron_mass_m_e": 17, "hole_frohlich_coupling": null, "hole_polaron_binding_meV": null, "hole_polaron_mass_m_e": null, "mean_longitudinal_polar_phonon_meV": 43}, "ground_state": {"method": "r²SCAN+rVV10", "program": "dft", "energy_above_hull_meV_per_atom": 0, "magnetic_order": "none"}, "notes_on_the_results": {"notes": ["ε∞ is 3.56 and ε₀ is 7.12, and 1/ε∞ − 1/ε₀, as a mean over directions, is 0.133. The longitudinal polar modes that screen most lie between 14 and 126 meV. One mean stands for them only roughly.", "Electrons, at a point near k = (0.4, 0, 0.35): the conductivity mass is 3.8, and α uses ⟨√m⟩² = 4.0. Summed over the polar modes, α is 5.05, and with a mean phonon of 44 meV the length √(ħ/2mω) is 4.7 Å. The polaron is bound by 238 meV, and its mass is 17. So heavy a carrier, with so short a length, may really be a small polaron, which this model doesn't describe. Another valley at a point near k = (0, 0.17, 0), 0.10 eV further from the gap, is left out.", "Holes, at Γ: the conductivity mass is 3.7, and α uses ⟨√m⟩² = 5.6. Summed over the polar modes, α is 5.98, and with a mean phonon of 44 meV the length √(ħ/2mω) is 3.9 Å. The polaron is bound by 291 meV, and its mass is 170. With the band's anisotropy, the coupling is taken to add to the polaron's mass as α = 8.55 would in a round band. By direction and band, the masses run from about 1.8 to 19 or more, so one mass stands for them only roughly. The polaron's binding and mass are unsure, since so strongly coupled a carrier may well trap itself and hop, which a large polaron's model doesn't describe. None of these numbers for the holes counts as a value, since in r²SCAN+rVV10 another valley at a point near k = (0.28, 0.2, −0.33), or a flat stretch of the band, lies within 0.05 eV of their edge, and the model leaves that out."]}, "run_times": {"this_property": ["r²SCAN+rVV10 finite-difference Γ-point phonons with their ground state (20 atoms, 60 k-points): 3.2 min on 16 vCPUs (AMD EPYC).", "r²SCAN DFPT permittivity and Born charges with their ground state (20 atoms, 60 k-points, further k-points of its own for the field's response): 14 s on 16 vCPUs (AMD EPYC).", "r²SCAN+rVV10 single point with band energies, 5 runs (20 atoms, 36 k-points): from 6 s (bands at 15 k-points) to 16 s (bands at 197 k-points) on 16 vCPUs (AMD EPYC), summing to 46 s.", "r²SCAN+rVV10 single point with band energies, 4 runs (20 atoms, 36 k-points): from 9 s (bands at 1 k-point) to 12 s (bands at 9 k-points) on 4 vCPUs (AMD EPYC), summing to 39 s.", "Together these used 70 vCPU-minutes."]}}